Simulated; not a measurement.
{"formula": "YAu2Sb", "space_group": "I4/mmm", "property": "electric field gradients and quadrupole couplings", "method": {"name": "r²SCAN", "program": "dft", "known_error": "In our tests on 74 crystals, 83 quadrupole couplings of various elements lay typically 10% from the measured ones, and within 25% four times in five, though small ones can be far off."}, "notes": ["Spin–orbit coupling is left out, which can move the gradients at and beside Au and Sb. In our tests it moved some heavy elements' by next to nothing, and Bi's in Bi₂Se₃ by over half."], "caution": "Some of these results are doubtful; see the notes after them.", "structure": {"cell": {"a": 4.451, "c": 8.804}, "sites": [["Y", "2a", 0, 0, 0], ["Au", "4d", 0, 0.5, 0.25], ["Sb", "2b", 0, 0, 0.5]], "relaxed_in": "r²SCAN", "starting_structure": "a calculated one from the Alexandria database"}, "values": {"sites": null}, "ground_state": {"method": "r²SCAN", "program": "dft", "energy_above_hull_meV_per_atom": 128, "magnetic_order": "none"}, "notes_on_the_results": {"notes": ["The gradients are for atoms at rest. Vzz is the tensor's principal value of largest size, in 10²¹ V/m², and η its asymmetry. C_Q is the size of eQVzz/h, for ¹⁹⁷Au, which has spin 3/2 and Q = +547 mb (Stone, IAEA, INDC(NDS)-0833, 2021). None is given as a value, since a gradient at Au didn't settle.", "The gradient at Au didn't settle, since its Vzz of about +0.34 changes by 0.18 on a coarser mesh of k-points.", "Vzz at other sites: Y −0.15, Sb +41.8.", "At another element's site that isn't called unsure, a coarser mesh of k-points may change the gradient by up to a quarter, or by 0.04 × 10²¹ V/m² where it is small."]}, "run_times": {"this_property": ["r²SCAN single point with electric field gradients (4 atoms, 11,664 k-points, 800 eV cutoff): 35 s on 16 vCPUs (AMD EPYC).", "r²SCAN single point with electric field gradients (4 atoms, 4,800 k-points, 800 eV cutoff): 44 s on 4 vCPUs (AMD EPYC).", "Together these used 12 vCPU-minutes."]}}